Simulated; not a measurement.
{"formula": "Ir4PdB4", "space_group": "P-1", "property": "Mössbauer parameters", "of": {"nucleus": "193Ir"}, "method": {"name": "r²SCAN", "program": "dft", "known_error": "These runs use's own PAW data, which differ from the ground state's."}, "notes": ["Spin–orbit coupling is left out, which can move the gradients at and beside Ir. In our tests it moved some heavy elements' by next to nothing, and Bi's in Bi₂Se₃ by over half.", "Where the asymmetry is near 1, the signs and Vzz's axis say little."], "values": {"sites": {"Ir1": {"isomer_shift_mm_per_s": 0.08, "quadrupole_splitting_mm_per_s": 3.11, "Vzz_1e21_V_per_m2": 17.9, "asymmetry": 0.9, "Vzz_axis": "at 44° to its shortest bond (to B)"}, "Ir2": {"isomer_shift_mm_per_s": 0.05, "quadrupole_splitting_mm_per_s": 2.96, "Vzz_1e21_V_per_m2": 18.6, "asymmetry": 0.46, "Vzz_axis": "at 29° to its shortest bond (to B)"}}, "mean_isomer_shift_mm_per_s": 0.06}, "structure": {"cell": {"a": 3.971, "b": 5.599, "c": 5.637, "alpha": 94.36, "beta": 104.84, "gamma": 106.41}, "sites": [["Ir", "2i", 0.1619, 0.4481, 0.8244], ["Ir", "2i", 0.4596, 0.2426, 0.499], ["Pd", "1a", 0, 0, 0], ["B", "2i", 0.0591, 0.8872, 0.4033], ["B", "2i", 0.2831, 0.4054, 0.1973]], "relaxed_in": "r²SCAN", "starting_structure": "a calculated one from the Alexandria database"}, "ground_state": {"method": "r²SCAN", "program": "dft", "energy_above_hull_meV_per_atom": 31, "magnetic_order": "none"}, "notes_on_the_results": {"notes": ["The parameters are for atoms at rest. Velocities are for the γ ray of 73 keV. The splitting has the sign of eQVzz, for the ground level's tabulated quadrupole moment Q of +751 mb (Stone, IAEA, INDC(NDS)-0833, 2021). A site's number counts its element's sites in the structure's order.", "By Löwdin's projections in the DFT code, Ir1's d orbitals hold 7.83 electrons, and dxy + dx²−y² − (dxz + dyz)/2 − dz² is −0.19, with z along the axis of Vzz; Ir2's d orbitals hold 7.78 electrons, and dxy + dx²−y² − (dxz + dyz)/2 − dz² is −0.08, with z along the axis of Vzz. These counts move charge from anions to cations, so they compare only between sites with like neighbours, and to about 0.03 electron. A positive imbalance makes Vzz more positive, but uneven p orbitals, which aren't counted, often outweigh it.", "The isomer shift is against Ir metal, from the density at the nucleus by a straight line that is fitted to the measured shifts of 7 sites. So few sites make the known error itself unsure, and five of them are complex ions, which we calculated in salts of our own choice."]}, "run_times": {"this_property": ["r²SCAN single point with electric field gradients (9 atoms, 3,696 k-points): 50 s on 16 vCPUs (Intel Xeon).", "r²SCAN single point with electric field gradients on a coarser k-mesh as a check (9 atoms, 1,728 k-points): 39 s on 16 vCPUs (Intel Xeon).", "r²SCAN single point (9 atoms, 832 k-points): 22 s on 16 vCPUs (AMD EPYC).", "Together these used 30 vCPU-minutes."]}}